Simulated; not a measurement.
{"formula": "RbCu2VS4", "space_group": "Ama2", "property": "point defect", "of": {"defect": "V on Cu's site", "site": ["Cu", "4b", 0.25, 0.396, 0.2464]}, "method": {"name": "DD-RSH-CAM supercell at one k-point, with the atoms held where r²SCAN left them after a search in PBEsol, and corrected for its size", "program": "VASP 6.6.1, with our DFT code for the band gap and the permittivities, and pydefect 0.10.1 for the correction"}, "notes": ["Only the nearest neighbours are listed, so longer bonds may be left out.", "The remaining notes are on the crystal's structure and ground state.", "r²SCAN puts Cu's and Ag's filled d levels too high, so such a compound's gap is typically 0.6 to 1.1 eV too narrow, and can close."], "caution": "Some of these results are doubtful; see the notes after them.", "structure": {"cell": {"a": 7.404, "b": 18.397, "c": 5.391}, "sites": [["Rb", "4b", 0.25, 0.1826, 0], ["Cu", "4a", 0, 0, 0.2629], ["Cu", "4b", 0.25, 0.396, 0.2464], ["V", "4b", 0.25, 0.3934, 0.7468], ["S", "4b", 0.25, 0.2991, 0.5096], ["S", "4b", 0.25, 0.4927, 0.5137], ["S", "8c", 0.0095, 0.3942, 0.9814]], "relaxed_in": "r²SCAN", "starting_structure": "a measured one from the Crystallography Open Database"}, "values": {"host_band_gap_eV": 3.07, "stable_charges": null, "transition_levels": [{"charges": "+1/-1", "above_valence_band_eV": null, "below_conduction_band_eV": null}]}, "ground_state": {"method": "r²SCAN", "program": "our DFT code", "energy_above_hull_meV_per_atom": 0, "magnetic_order": "none"}, "notes_on_the_results": {"notes": ["Charges from +4 to −2 were calculated, in a supercell of 64 atoms whose images lie 12.1 Å apart. There, at one mean-value k-point, away from Γ, VASP relaxed 39 defect structures with PBEsol, and then, with r²SCAN, the best at each charge that the defect held. A relaxation stops, often at its first step in the second functional, once it is predicted to gain under 4 meV more in the first or 8 meV in the second, and that gain is counted. One that runs out of steps may have up to 50 meV left. The size correction (after Kumagai and Oba) uses a static permittivity of 7.5 to 8.7 by axis. Of two sites it is on the one that is lowest at a charge of +4, by 0.39 eV in PBEsol. Its other charges were started only there, and on another site its levels may differ.", "VASP then ran DD-RSH-CAM on six of the defect's structures and on the perfect cell, with the atoms held. Those are the states that were stable in r²SCAN or might become so, with any other spin that lay lowest in PBEsol but that neither of the two could hold, and the hybrid hasn't tested any other charge. The valence-band top is the perfect cell's highest level, moved by r²SCAN's step from its k-point to the true top, and the gap of 3.1 eV is DD-RSH-CAM's by our DFT code. DD-RSH-CAM's share of exact exchange falls from 100% at short range to 18% at long range, which is the inverse of the crystal's electronic permittivity, and is half way between at 0.4 Å. Where a band edge is made of d levels whose shell isn't full, DD-RSH-CAM's gap can be far too wide: by 1 to 3 eV in the monoxides from MnO to NiO (Liu et al., 2020, J. Phys.: Condens. Matter 32, 015502). In our tests it is 0.7 eV too wide in TiO₂, whose shell is empty, and in LiCoO₂, whose cobalt has no moment, it is 6.5 eV where HSE06 gives 4.2. In our tests DD-RSH-CAM gives Cu₂O its measured gap, but makes those of CuCl, CuBr and CuI 0.5 to 0.8 eV too wide.", "A charge of −2 isn't counted, since its last carriers may belong to the host, and stay near the defect only in so small a cell. But it may be a real state of the defect.", "As the Fermi level rises through the gap, the defect's charge seems to go from +1 to −1, then −2. (+1/−1) isn't settled: at a charge of 0, a further hole may well be held like the one before it, but this method can't show by how much. Whatever that state's energy, the charges +1 and −1 cross 0.96 eV above the valence-band top and 2.11 eV below the conduction-band bottom, so the acceptor level is at least that deep. The charge of +1 may not be stable at all, since the state at a charge of 0 may lie lower. (−1/−2) isn't settled, and came out 1.23 eV above the valence-band top and 1.83 eV below the conduction-band bottom.", "Counting from the valence-band top, the study from r²SCAN's energies, in HSE06's gap of 2.1 eV, has (+2/+1) at 0.01 eV; (+1/0) at 0.88 eV; (0/−1) at 1.79 eV. That puts (+2/+1) 2.14 eV, (+1/0) 1.26 eV and (0/−1) 0.36 eV below HSE06's conduction-band bottom.", "At a charge of +1, with three unpaired electrons and 66% of the atoms' spin on two V, it has 4 S at 2.26 to 2.30 Å and 2 V at 2.83 Å, where Cu had 4 S at 2.28 Å and 2 V at 2.70 Å. At a charge of −1, with one unpaired electron and 53% of the atoms' spin on one V, it has 4 S at 2.25 to 2.29 Å and 2 V at 2.74 Å, where Cu had 4 S at 2.28 Å and 2 V at 2.70 Å. At a charge of −2, with two unpaired electrons and 78% of the atoms' spin on three V, it has 4 S at 2.22 to 2.26 Å and 2 V at 2.74 Å, where Cu had 4 S at 2.28 Å and 2 V at 2.70 Å.", "At a charge of −2, DD-RSH-CAM leaves a force of 1.6 eV/Å, net of any in the perfect cell, on an atom, so that state might gain up to some tenths of an eV by relaxing.", "Where V has a partly filled d or f shell, its levels are less sure, since its structures and spins come from semilocal functionals, and a hybrid too can misplace such a shell. At a charge of −1 and −2 the host's own atoms have taken moments in the hybrid, which the runs without spin lack. That can make it far too stable, so these levels and energies can't be trusted.", "These further numbers aren't settled. By DD-RSH-CAM's own states, at +2, +1, 0, −1 and −2, (0/−1) lies 0.02 eV inside the valence band.", "In r²SCAN another spin lay about as low at a charge of +1 and 0. The hybrid may not have been run with that spin, so such a charge may be more stable than it seems here."], "on_the_method": {"known_error": "This sort of defect wasn't checked systematically, but donors' levels deeper than 0.1 eV were 0.4 eV from measured ones on average, and anion vacancies' 0.2 eV."}}, "run_times": {"this_property": ["Our DFT code, r²SCAN DFPT permittivity and Born charges with their ground state (16 atoms, 72 k-points, further k-points of its own for the field's response): 27 s on 16 vCPUs (AMD EPYC).", "Our DFT code, RPA@r²SCAN dielectric matrix at one q-point with its ground state (16 atoms, 4 k-points, 1,532 empty bands, 150 eV screening cutoff): 48 s on 16 vCPUs (AMD EPYC).", "Our DFT code, DD-RSH-CAM single point (16 atoms, 48 k-points): 3.6 min on 16 vCPUs (Intel Xeon).", "Our DFT code, DD-RSH-CAM's screened stand-in single point with band energies (16 atoms, 48 k-points, bands at 1 k-point): 5.9 min on 16 vCPUs (Intel Xeon).", "Our DFT code, r²SCAN single point (16 atoms, 36 k-points): 36 s on 4 vCPUs (Intel Xeon Platinum 8259CL).", "Our DFT code, HSE06 single point with band energies (16 atoms, 48 k-points, bands at 1 k-point): 4.1 min on 16 vCPUs (AMD EPYC).", "Our DFT code, r²SCAN single point with band energies (16 atoms, 48 k-points, bands at 4 k-points): 18 s on 4 vCPUs (AMD EPYC).", "Our DFT code, r²SCAN DFPT Γ-point phonons, permittivity and Born charges with their ground state (16 atoms, 72 k-points, further k-points of its own for the field's response): 4.0 min on 4 vCPUs (AMD EPYC 9R45).", "pydefect, finite-size charge corrections, 43 runs: 2 to 4 s each on 4 vCPUs, summing to 1.8 min.", "Its runs, timed or not, include those on the perfect crystal, and the semilocal search for the defect's structures."]}}